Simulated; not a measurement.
{"fragment": "Ru(CO)4", "formula": "RuC4O4", "covered_by": "O*, 8 in the cell, or 5.0 a nm²", "face": "Ru(0001)", "about": "Part of a network of reactions for the thermal atomic layer deposition of Ru on itself. The slab was cut from the crystal at rev-vdW-DF2's lattice (a = 2.711, c = 4.276 Å), and is 6.4 Å thick, with its lowest 50% of atoms held. In rev-vdW-DF2's tests of this slab with Cl, CO and an adatom, a finer k-mesh than the energies' moved an energy of adsorption by up to 0.01 eV (0.5%), a wider cell (where the site was the same) by 0.01 eV (0.6%), and more held layers by 0.07 eV (3.3%), where the percentages are of those energies' mean size.", "method": "Plane-wave PAW DFT in our DFT code. rev-vdW-DF2 made the structures and vibrations, from starts that learned potentials proposed, and r²SCAN+rVV10, optB88-vdW and RPBE are single points on those structures. optB88-vdW is close kin to rev-vdW-DF2, so their agreement shows little. RPBE has no dispersion, so it binds large fragments too weakly, to the slab and to each other. A star marks what is adsorbed. Energies are electronic, with no zero-point energy unless they say so. PET-MAD ran with D3 dispersion. The slab is Ru100, with its lowest 50 atoms held, in a cell of 1.59 nm² by 25 Å, with a dipole correction. Its k-mesh is 2×2 shifted for structures and 3×3 shifted for energies, which are extrapolated from a Gaussian smearing of 0.2 eV. Each energy had a search for lower electronic states. rev-vdW-DF2's also tested for a magnet, and the other methods have spin only where it found one. In a bond or a structure the slab's atoms are marked (s) and the layer's (l), and z is from the slab's highest atom under the layer alone. Atoms count as bonded within 1.22 times the sum of their covalent radii plus 0.1 Å, and hollows of different stacking aren't told apart. Wavenumbers are with the slab held still, so by the reduced mass the stretch of a bond to one of its atoms is too low, by up to about half where that atom is much the lighter. The layer is held still too, so the stretch of a heavy atom's bond to one of its light atoms can be several times too low. The layer's copies are spectators, and whatever the equation names is added to them. Every structure has that same count, which stay whole on the slab but are arranged anew, and its energy is taken against the layer alone, as its own search arranged it, which needn't be the lowest way. What is added can squeeze the spectators into the rest of a small cell, which can cost more than on a wide face at this coverage. Only a metal atom that is added, bare or in a complex, may bond to spectators, and not if one of its ligands is their like. Any other bond to one counts as another species, and so as another step. Whether such a layer would form, or last at a process's temperature, isn't tested here.", "the_layer_alone_in_rev-vdW-DF2": {"copies_by_their_bonds": {"O to 3 Ru": 8}}, "known_errors": ["Against 9 binding energies of H, O and small molecules on Ru, Rh and Ir, derived from measurements, the mean absolute error was 0.33 eV (29% of the mean size) in rev-vdW-DF2, 0.49 (43%) in r²SCAN+rVV10, 0.33 (29%) in optB88-vdW and 0.29 (25%) in RPBE. In rev-vdW-DF2, all of them were too strong. RPBE's error is mostly that of NH₃ and two alkanes, which it binds too weakly or not at all. In rev-vdW-DF2, 7 differences between them of over 0.2 eV (0.61 on average) were 25% off, and 100% had the right sign. So rev-vdW-DF2 missed our pass mark (0.2 eV and 25%, with differences under 50% off and 85% right in sign). Trends between faces are barely tested. No measured case had a halogen, a precursor or a large ligand, or was on Mo or a compound.", "In all 26 whole reactions that were checked against tabulated enthalpies (of metal halides, carbonyls and RuO₄), all four methods put the way from the gaseous precursor to the film too far uphill, by a mean 1.6 to 1.9 eV a molecule (47% to 57% of the mean size). Their spread doesn't show this error, and how it's shared among the steps is unknown.", "That check is of clean faces. Among spectators only two values were checked, water's binding among O on Ru and CO's barrier to burning among O on Rh (with 0.44 of a layer, against the measured 0.5), and the mean absolute error was 0.18 eV (20% of the mean size) in rev-vdW-DF2, 0.33 (37%) in r²SCAN+rVV10, 0.18 (21%) in optB88-vdW and 0.27 (30%) in RPBE. These are too few for a pass.", "A lower arrangement may exist. A fragment that is no step's reactant has seldom had such a start.", "Of 161 random states and tops on covered faces, a search twice as long from another seed found one lower by over 0.1 eV for 29 (18%), by 1.12 eV at most, and only a higher one for 25. It found one for 1 of the 2 that had none.", "In 14 random cases with no spin in the narrower cells, VASP's r²SCAN+rVV10 gave the saddles' heights over their two ends within 0.008 eV of this program's on average (1.0% of their mean size), and 0.04 eV at worst."], "search": "The learned potential PET-MAD relaxed 56 starts, and then 64 changes to the lowest. The starts brought the free molecule down onto the layer or into a hole in it, or took its poses from the clean face, so a lower form may lie behind a barrier. Another learned potential relaxed the lowest again. DFT relaxed 4 of the proposed structures.", "reaction": "Ru(CO)4(g) → Ru(CO)4*", "its_energy_eV": {"covered": {"rev-vdW-DF2": -3.49, "r²SCAN+rVV10": -4.02, "optB88-vdW": -3.29, "RPBE": -1.57, "range": "2.45 eV, 79% of their mean size (0.73 eV without RPBE)", "signs": "agree"}, "clean": {"rev-vdW-DF2": -4.19, "r²SCAN+rVV10": -4.85, "optB88-vdW": -3.91, "RPBE": -2.11}}, "rise_from_the_clean_face_eV": {"rev-vdW-DF2": 0.69, "r²SCAN+rVV10": 0.83, "optB88-vdW": 0.61, "RPBE": 0.55, "range": "0.28 eV, 42% of their mean size (0.22 eV without RPBE)", "signs": "agree"}, "entrance": "PET-MAD pressed the molecule through the layer onto the slab and lifted it off in several ways, and DFT relaxed only the highest point of the lowest one or two, with the height of its centre held and springs that keep its bonds from stretching far, which can raise it. A point whose layer then moved by over 0.8 Å is passed over, so the easiest way in may be lower. It lay 3.7 Å from the slab, and at -0.58 eV against the free molecule in rev-vdW-DF2. So no clear barrier over the gas was seen, but the potential may hide one further in.", "in_rev-vdW-DF2": {"bonded": "Ru to 3 Ru; C to 3 Ru (×2); O to 1 Ru", "bonded_on_the_clean_face": "Ru to 3 Ru; C to 2 Ru (×2); O to 1 Ru (×2); C to 3 Ru", "bonds_to_the_slab_Å": {"Ru1–Ru(s)": [2.6, 2.83, 2.91], "C4–Ru(s)": [2.18, 2.19, 2.39], "O5–Ru(s)": [2.16], "C8–Ru(s)": [2.08, 2.1, 2.12]}, "own_bonds_Å": {"Ru1–C2": 1.91, "C2–O3": 1.15, "Ru1–C4": 1.97, "C4–O5": 1.25, "Ru1–C6": 1.89, "C6–O7": 1.15, "Ru1–O9": 2.34, "C8–O9": 1.23}, "bader_charge_e": -0.69, "bader_charges_e": {"Ru1": 0.7, "C2": 0.99, "O3": -1.07, "C4": 0.43, "O5": -1.05, "C6": 0.96, "O7": -1.08, "C8": 0.49, "O9": -1.06}, "work_function_eV": {"the_layer_alone": 5.69, "with_it": 5.84}, "wavenumbers_cm-1": "25 53 56 76 81 116 153 160 175 245 290 329 334 355 376 395 406 417 433 457 471 536 568 1400 1500 1991 2034", "to_the_nearest_spectators_Å": ["C4–O(l) 2.91", "C8–O(l) 2.97", "C8–O(l) 3.02"], "structure_Å": "Ru1 0.00 0.00 2.21; C2 0.25 -1.20 3.67; O3 0.37 -1.97 4.51; C4 -1.55 -1.02 1.56; O5 -2.55 -1.63 1.98; C6 -0.86 1.27 3.31; O7 -1.46 2.02 3.95; C8 2.40 1.02 1.34; O9 2.13 0.91 2.53; Ru(s) -0.25 -1.91 0.04; Ru(s) -1.64 0.44 -0.06; Ru(s) 1.06 0.35 -0.14; Ru(s) -3.00 -1.92 -0.11; Ru(s) 3.80 0.34 -0.04; Ru(s) 2.43 2.72 0.07; O(l) -0.31 -3.62 1.15; O(l) 0.93 3.60 1.20; O(l) 3.91 3.64 1.18"}, "notes": ["Some of the clean face's values are from a cell of another width."], "doubts": ["Some of these results are doubtful; see the notes after them."], "notes_on_the_results": {"doubts": ["Ru(CO)4* has a ligand that touches its Ru only by another atom than the usual C, which is 2.75 Å away.", "Ru(CO)4* on the clean face has a ligand that touches its Ru only by another atom than the usual C, which is 2.64 Å away.", "In rev-vdW-DF2 1 of 5 starts of Ru(CO)4* on the clean face didn't stay as they were. The lowest of those became Ru(CO)3* + CO*, 0.22 eV above the given state, which may be short-lived.", "On PET-MAD 18 of 112 starts of Ru(CO)4* on the clean face broke up, so it may split as it lands. Its state is only the lowest that stayed whole."]}, "run_times": ["a search for a fragment's layers with the learned potential PET-MAD (137 atoms): 3,325 s on 16 vCPUs (AMD EPYC).", "anneals by molecular dynamics, and relaxations with a learned potential, and not DFT (108 atoms): 91 s on one shared H100.", "relaxations with a learned potential, and not DFT, 2 runs (108 to 117 atoms): 1 to 4 s each on one shared H100.", "rev-vdW-DF2 relaxation of a slab in our DFT code, 8 runs (108 to 117 atoms): 76 to 736 s each on 16 vCPUs (AMD EPYC, Intel Xeon).", "rev-vdW-DF2 single point on a slab in our DFT code, with a search for lower electronic states, 5 runs (108 to 117 atoms): 48 to 1,290 s each on 16 vCPUs (AMD EPYC, Intel Xeon).", "a search for a fragment's poses with the learned potential PET-MAD (109 atoms): 1,878 s on 16 vCPUs (AMD EPYC).", "a search for a fragment's poses among spectators with the learned potential PET-MAD (117 atoms): 1,851 s on 16 vCPUs (Intel Xeon).", "r²SCAN+rVV10 single point on a slab in our DFT code, with a search for lower electronic states, 3 runs (108 to 117 atoms): 403 to 529 s each on 16 vCPUs (AMD EPYC, Intel Xeon).", "optB88-vdW single point on a slab in our DFT code, with a search for lower electronic states, 3 runs (108 to 117 atoms): 111 to 147 s each on 16 vCPUs (AMD EPYC).", "RPBE single point on a slab in our DFT code, with a search for lower electronic states, 3 runs (108 to 117 atoms): 74 to 108 s each on 16 vCPUs (AMD EPYC).", "rev-vdW-DF2 force constants of an adsorbate by finite differences in our DFT code, 2 runs (117 atoms): 980 to 1,980 s each on 16 vCPUs (AMD EPYC, Intel Xeon).", "rev-vdW-DF2 relaxation with a molecule's height held in our DFT code, with the learned potential PET-MAD choosing the steps (117 atoms): 934 s on 16 vCPUs (Intel Xeon)."]}